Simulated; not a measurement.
{"fragment": "SiCl3OCH(CH3)2", "formula": "SiC3H7OCl3", "face": "Ti₅Si₃(0001)", "about": "Part of a network of reactions for the thermal atomic layer deposition of Ti5Si3 on itself. The slab was cut from the crystal at rev-vdW-DF2's lattice (a = 7.444, c = 5.105 Å), and is 7.7 Å thick, with its lowest 53% of atoms held and Si and Ti outermost. In rev-vdW-DF2 it had the lowest surface energy of 13 endings of 3 low-index faces that aren't polar, each in its smallest cell, at chemical potentials midway between those of the film's equilibria with its two neighbouring solids. It's a magnet in rev-vdW-DF2, with up to 0.3 μB on an atom, and the learned potentials that proposed its structures take no spin. In rev-vdW-DF2's tests of this slab with Cl, CO and an adatom, a finer k-mesh than the energies' moved an energy of adsorption by up to 0.005 eV (0.2%), and more held layers by 0.08 eV (3.8%), where the percentages are of those energies' mean size. The moments lie in the slab's held underside, and the calculated crystal has none. They vary by a few μB a cell with the method and the k-mesh, at little cost in energy. r²SCAN+rVV10 would make the clean slab a stronger magnet, and 10 meV an atom lower than without spin, but that state isn't used.", "method": "Plane-wave PAW DFT. rev-vdW-DF2 made the structures and vibrations, from starts that learned potentials proposed, and r²SCAN+rVV10, optB88-vdW and RPBE are single points on those structures. optB88-vdW is close kin to rev-vdW-DF2, so their agreement shows little, and RPBE has no dispersion, so it binds large fragments too weakly. A star marks what is adsorbed. Each fragment is alone in its cell on a clean face, where a film that grows is crowded and rough. Energies are electronic, with no zero-point energy unless they say so. The slab is Ti54Si36, with its lowest 48 atoms held, in a cell of 1.44 nm² by 27.5 Å, with a dipole correction. Its k-mesh is 2×2 shifted for structures and 3×3 shifted for energies, which are extrapolated from a Gaussian smearing of 0.2 eV. Each energy had a search for lower electronic states. rev-vdW-DF2's also tested for a magnet, and the other methods have spin only where it found one. Free molecules and solids were relaxed in rev-vdW-DF2 too, in cells and meshes of their own, and each method has one cutoff for them and the slab. Atoms count as bonded within 1.22 times the sum of their covalent radii plus 0.1 Å, and hollows of different stacking aren't told apart. Wavenumbers are with the slab held still, so by the reduced mass the stretch of a bond to one of its atoms is too low, by up to about half where that atom is much the lighter.", "search": "The learned potential PET-MAD relaxed 112 starts, which were made by bringing the free molecule down onto the face, and as that could put its centre on the slab, 72 more that were docked. It then tried 96 changes to the lowest. Another learned potential relaxed 144 more starts. DFT relaxed 3 of the proposed structures.", "known_errors": ["Against 9 binding energies of H, O and small molecules on Ru, Rh and Ir, derived from measurements, the mean absolute error was 0.33 eV (29% of the mean size) in rev-vdW-DF2, 0.49 (43%) in r²SCAN+rVV10, 0.33 (29%) in optB88-vdW and 0.29 (25%) in RPBE. In rev-vdW-DF2, all of them were too strong. RPBE's error is mostly that of NH₃ and two alkanes, which it binds too weakly or not at all. In rev-vdW-DF2, 7 differences between them of over 0.2 eV (0.61 on average) were 25% off, and 100% had the right sign. So rev-vdW-DF2 missed our pass mark (0.2 eV and 25%, with differences under 50% off and 85% right in sign). Trends between faces are barely tested. No measured case had a halogen, a precursor or a large ligand, or was on Mo or a compound.", "A random 75 early fragments were searched again, about three times as hard and from another seed. In rev-vdW-DF2 that found a state over 0.1 eV lower (3% of a mean formation energy) in 6 of them, by at most 0.8 eV. The larger ones among them had had about 50 to 65 starts on PET-MAD, where later ones have 112."], "first_starts_that_became_something_else_on_PET-MAD": {"SiCl2OCH(CH3)2* + Cl*": 10, "SiClOCH(CH3)2* + 2 Cl*": 1}, "adsorption_energy_eV": {"reaction": "SiCl3OCH(CH3)2(g) → SiCl3OCH(CH3)2*", "rev-vdW-DF2": -2.57, "r²SCAN+rVV10": -2.54, "optB88-vdW": -2.61, "RPBE": -0.79, "range": "1.82 eV, 86% of their mean size (0.07 eV without RPBE)", "signs": "agree"}, "formation_energy_eV": {"reaction": "3 CH4(g) + H2O(g) + SiH4(g) + 3 HCl(g) → SiCl3OCH(CH3)2* + 7 H2(g)", "rev-vdW-DF2": -3.84, "r²SCAN+rVV10": -3.75, "optB88-vdW": -4.04, "RPBE": -1.03, "range": "3.01 eV, 95% of their mean size (0.29 eV without RPBE)", "signs": "agree"}, "desorption": {"about": "Whole, by detailed balance with an ideal gas, assuming that every collision sticks with no barrier, on 15 sites a nm². It may react sooner. The adsorbate's atoms vibrate harmonically on a rigid slab, with imaginary modes and those under 50 cm⁻¹ raised to that, which understates the entropy of what is loosely bound.", "°C": [200, 300, 400], "rev-vdW-DF2_zero_point_change_on_adsorbing_eV": -0.02, "free_energy_of_adsorption_at_10_Pa_eV": {"rev-vdW-DF2": [-1.18, -0.9, -0.63], "r²SCAN+rVV10": [-1.16, -0.88, -0.6], "optB88-vdW": [-1.23, -0.95, -0.67], "RPBE": [0.59, 0.87, 1.15]}, "log10_rate_constant_per_s": {"rev-vdW-DF2": [-8.8, -4.2, -1.0], "r²SCAN+rVV10": [-8.6, -4.0, -0.8], "optB88-vdW": [-9.3, -4.6, -1.3], "RPBE": [10.1, 11.4, 12.3], "range": [19.4, 16.0, 13.6], "range_without_RPBE": [0.7, 0.6, 0.5]}}, "in_rev-vdW-DF2": {"bonded": "O to 1 Ti; Si to 3 Ti; Cl to 1 Ti (×2)", "bonds_to_the_slab_Å": {"O11–Ti(s)": [2.19], "Si12–Ti(s)": [2.74, 2.75, 2.92], "Cl14–Ti(s)": [2.4], "Cl15–Ti(s)": [2.39]}, "own_bonds_Å": {"C1–C5": 1.51, "C5–C7": 1.51, "C5–O11": 1.49, "O11–Si12": 1.7, "Si12–Cl13": 2.11, "Si12–Cl14": 2.44, "Si12–Cl15": 2.47}, "bader_charge_e": -1.25, "bader_charges_e": {"C1": 0.02, "C5": 0.4, "C7": 0.02, "O11": -1.35, "Si12": 1.54, "Cl13": -0.71, "Cl14": -0.64, "Cl15": -0.63}, "work_function_eV": {"clean": 4.54, "with_it": 4.53}, "d_band_centre_of_the_bonded_atoms_when_clean_eV": 0.95, "moment_of_the_cell_μB": {"clean": 2.07, "with_it": 1.04}, "largest_move_of_a_slab_atom_Å": 0.22, "wavenumbers_cm-1": "42 54 56 72 78 79 106 125 132 167 180 189 214 215 235 262 284 330 363 417 446 485 640 825 882 908 917 1076 1136 1161 1327 1332 1355 1368 1426 1427 1437 1448 2937 2940 2979 3005 3015 3017 3019", "poses_and_their_eV_above_it_on_the_structures_mesh": [["O to 1 Ti; Si to 3 Ti; Cl to 1 Ti (×2)", 0.0], ["Si to 3 Ti; Cl to 1 Ti (×3)", 0.28]], "structure_Å": "C1 0.00 0.00 3.39; H2 0.52 0.34 4.30; H3 0.56 0.38 2.52; H4 -1.01 0.44 3.38; C5 -0.07 -1.51 3.38; H6 -0.68 -1.86 4.23; C7 1.27 -2.22 3.37; H8 1.87 -1.93 2.50; H9 1.13 -3.31 3.35; H10 1.82 -1.96 4.28; O11 -0.84 -1.94 2.18; Si12 -2.31 -2.79 2.09; Cl13 -2.91 -3.12 4.09; Cl14 -1.54 -5.10 2.24; Cl15 -3.95 -0.95 2.23; Ti(s) -0.53 -1.76 0.02; Ti(s) -2.16 -4.54 -0.01; Ti(s) -3.77 -1.77 -0.01"}, "doubts": ["Some of these results are doubtful; see the notes after them."], "notes_on_the_results": {"doubts": ["It has no spin in r²SCAN+rVV10, which would make the slab a stronger magnet. Its energy includes rev-vdW-DF2's change with spin less the clean slab's, of -0.01 eV.", "It had the program's warning on its electronic state: unconfirmed state.", "In DFT 1 of its 3 starts didn't stay whole, and the lowest of those became SiCl2OCH(CH3)2* + Cl*, so this minimum may be a high and short-lived one, whose energy is no guide to how strongly the face binds it."]}, "run_times": ["a search for a fragment's poses with the learned potential PET-MAD (105 atoms): 1,519 s on 16 vCPUs (AMD EPYC).", "relaxations with a learned potential, and not DFT (105 atoms): 30 s on one shared H100.", "rev-vdW-DF2 relaxation of a slab, 4 runs (90 to 105 atoms): 360 to 3,201 s each on 16 vCPUs (AMD EPYC, Intel Xeon).", "rev-vdW-DF2 single point on a slab, with a search for lower electronic states, 4 runs (90 to 105 atoms): 103 to 3,225 s each on 16 vCPUs (AMD EPYC, Intel Xeon).", "r²SCAN+rVV10 single point on a slab, with a search for lower electronic states, 2 runs (90 to 105 atoms): 168 to 241 s each on 16 vCPUs (AMD EPYC).", "optB88-vdW single point on a slab, with a search for lower electronic states (90 atoms): 2,312 s on 16 vCPUs (Intel Xeon).", "RPBE single point on a slab, with a search for lower electronic states (90 atoms): 973 s on 16 vCPUs (AMD EPYC).", "rev-vdW-DF2 single point on a slab, with a search for lower electronic states (105 atoms): 1,242 s on 32 vCPUs (AMD EPYC).", "rev-vdW-DF2 force constants of an adsorbate by finite differences in the DFT code, 3 runs (105 atoms): 1,337 to 1,874 s each on 16 vCPUs (AMD EPYC).", "optB88-vdW single point on a slab, with a search for lower electronic states (105 atoms): 615 s on 32 vCPUs (AMD EPYC).", "RPBE single point on a slab, with a search for lower electronic states (105 atoms): 565 s on 32 vCPUs (AMD EPYC)."]}